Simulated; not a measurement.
{"formula": "Ga2GeV12S24", "space_group": "Imm2", "property": "Bader charges", "method": {"name": "r²SCAN, with Bader's analysis of the density", "program": "our DFT code", "known_error": "In our tests on over 100 crystals, our DFT code's and VASP's mean charges of an element differed by 0.01 e in the median, and by about 0.3 e at most, in perchlorates, where our DFT code's match a calculation with all the electrons."}, "notes": ["Sites are numbered by element in the order of the structure's list, and are given only where an element's atoms differ by 0.05 e or more.", "A Bader charge is not an oxidation state: in a salt it's usually smaller, and in an alloy it also counts how the atoms share the space.", "Our own script averages the atoms' charges, and gives any maximum of the density on a bond between two like atoms of a non-metal or metalloid to those atoms.", "The remaining notes are on the crystal's structure and ground state.", "r²SCAN can choose the wrong magnetic order, or give one to a crystal that really has none."], "caution": "The crystal's structure or ground state is in some doubt; see the notes after the results.", "values": {"mean_charges_e": {"Ga": 1.31, "Ge": 1.36, "V": 1.49, "S": -0.91}, "charges_of_unlike_sites_e": {"S1": -0.93, "S2": -0.88, "S3": -0.93, "S4": -0.89, "S5": -0.95, "S6": -0.86, "S7": -0.87, "S8": -0.97, "S9": -0.96, "S10": -0.87}, "mean_basin_volumes_Å3": {"Ga": 12.7, "Ge": 13.6, "V": 9.3, "S": 22.5}}, "structure": {"cell": {"a": 6.88, "b": 20.606, "c": 9.751}, "sites": [["Ga", "4d", 0, 0.3342, -0.0002], ["Ge", "2a", 0, 0, 0.0006], ["V", "4c", 0.2149, 0, 0.6123], ["V", "4d", 0, 0.0716, 0.3893], ["V", "4d", 0, 0.262, 0.3933], ["V", "4d", 0, 0.4014, 0.3974], ["V", "8e", 0.2105, 0.3322, 0.6057], ["S", "4c", 0.253, 0, 0.3739], ["S", "4c", 0.2718, 0, 0.8709], ["S", "4d", 0, 0.0843, 0.6279], ["S", "4d", 0, 0.0901, 0.1314], ["S", "4d", 0, 0.2428, 0.1346], ["S", "4d", 0, 0.2463, 0.6266], ["S", "4d", 0, 0.4182, 0.6294], ["S", "4d", 0, 0.4228, 0.1412], ["S", "8e", 0.2304, 0.1675, 0.3621], ["S", "8e", 0.2434, 0.1671, 0.8711]], "relaxed_in": "r²SCAN", "starting_structure": "a calculated one from the Materials Project"}, "ground_state": {"method": "r²SCAN", "program": "our DFT code", "energy_above_hull_meV_per_atom": 2, "magnetic_order": "ferrimagnetic", "kind_of_order_is_decided_in_this_method": false}, "notes_on_the_results": {"notes": ["The remaining notes are on the crystal's structure and ground state.", "The magnetic order is undecided, since the lowest states are too close to rank with confidence.", "Against the structure on which the magnetic orders were first compared, the lowest one's relaxation shifts atoms by up to 0.07 Å.", "Calculated moments can open a gap as narrow as this crystal's in one that is really a metal, as r²SCAN's do in TaSe₂, though a real gap may also be wider."]}, "run_times": {"this_property": ["Our DFT code, r²SCAN single point with Bader charges (39 atoms, 144 k-points, spin-polarised): 4.1 min on 16 vCPUs (AMD EPYC)."]}}